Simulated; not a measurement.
{"formula": "CaZrO3", "space_group": "Cmcm", "property": "dielectric response", "method": {"name": "r²SCAN perturbation theory, at 0 K", "program": "dft"}, "notes": ["The indices and the reflectance, at normal incidence, hold well below the gap and above the vibrations, and the polarisability is by Clausius and Mossotti's relation. A single permittivity is a mean over directions, and the single index and the reflectance follow from the mean electronic permittivity. The principal indices are listed lowest first, and the birefringence is their spread.", "Tensors have x along a and y in the plane of a and b, and a Born tensor is that of the atom at its site's listed position, with a row for each direction of the field. An element's sites are numbered in the structure's order.", "The listed frequencies are harmonic, at Γ and transverse, with each degenerate set given once, and a negative one is imaginary. Stability away from Γ wasn't calculated.", "The remaining notes are on the crystal's structure and ground state.", "The gap in r²SCAN is typically 20 to 30% too narrow, by our tests."], "values": {"static_permittivity": null, "electronic_permittivity": 4.25, "ionic_permittivity": null, "refractive_index": 2.06, "principal_refractive_indices": [2.049, 2.064, 2.073], "birefringence": 0.024, "reflectance_below_the_gap": 0.12, "electronic_polarisability_Å3_per_formula_unit": 8.13, "static_permittivity_tensor": null, "electronic_permittivity_tensor": [[4.26, 0, 0], [0, 4.3, 0], [0, 0, 4.2]], "born_charges_e": [{"site": "Ca1", "mean": 2.47, "tensor": [[2.53, 0, 0], [0, 2.29, 0], [0, 0, 2.6]]}, {"site": "Ca2", "mean": 2.46, "tensor": [[2.11, 0, 0], [0, 2.82, 0], [0, 0, 2.44]]}, {"site": "Zr", "mean": 5.74, "tensor": [[5.82, -0.41, 0.2], [0.49, 5.77, -0.04], [-0.57, 0.02, 5.63]]}, {"site": "O1", "mean": -2.75, "tensor": [[-1.88, 0, 0], [0, -4.51, 0], [0, -0.06, -1.84]]}, {"site": "O2", "mean": -2.73, "tensor": [[-4.37, 0, 0], [0, -1.95, -0.2], [0, -0.21, -1.87]]}, {"site": "O3", "mean": -2.73, "tensor": [[-1.89, 0.09, 0], [0, -1.86, 0], [0, 0, -4.44]]}], "infrared_active_frequencies_cm-1": [44, 75, 81, 134, 142, 162, 162, 184, 190, 202, 224, 236, 240, 261, 271, 275, 309, 332, 351, 352, 384, 405, 478, 481, 501, 530, 543], "permittivity_that_each_adds": null, "other_optical_frequencies_cm-1": [-107, 112, 128, 146, 153, 170, 183, 187, 198, 213, 232, 236, 274, 307, 325, 326, 347, 351, 396, 424, 437, 451, 471, 515, 535, 546, 572, 753, 758, 793], "highest_polar_longitudinal_frequency_cm-1": 752}, "measured": ["Measured on CaZrO3 (orthorhombic perovskite, Pnma): refractive index 2.06 (at 589 nm, greatest principal value)."], "structure": {"cell": {"a": 8.02, "b": 8.078, "c": 8.085}, "sites": [["Ca", "4c", 0, 0.0106, 0.25], ["Ca", "4c", 0, 0.4812, 0.25], ["Zr", "8d", 0.25, 0.25, 0], ["O", "8e", 0.1838, 0, 0], ["O", "8f", 0, 0.3112, 0.5529], ["O", "8g", 0.1878, 0.2582, 0.25]], "relaxed_in": "r²SCAN", "starting_structure": "a guess, made by putting other elements into another crystal's structure, and relaxing or resizing it with learned potentials"}, "ground_state": {"method": "r²SCAN", "program": "dft", "energy_above_hull_meV_per_atom": 35, "magnetic_order": "none"}, "notes_on_the_results": {"notes": ["The static permittivity is too unsure to count as a result. A vibration at Γ is imaginary, at 107i cm⁻¹, so in r²SCAN the crystal would distort, unless zero-point motion or heat holds it. The ions' response holds only at a minimum. Moving the atoms along the vibration at 107i cm⁻¹ would lower the space group to P2_1/m. As calculated, the static permittivity would be 61.0 along a, 54.8 along b and 90.4 along c, with a mean of 68.7.", "The lowest optical vibration's kinetic energy is 88% O and 12% Ca, and the highest one's 100% O.", "By site, the lowest vibration's kinetic energy is 46% O1, 42% O3 and 10% Ca2.", "The structure's symmetry forbids piezoelectricity.", "The remaining notes are on the crystal's structure and ground state.", "The crystal lies 35 meV per atom above another structure of this formula, a measured one (COD 1532747) in space group Pnma."], "on_the_method": {"known_error": "In our tests against measurements, in r²SCAN, electronic permittivities under 5, in transition metals' compounds, were typically 10% off (4 crystals)."}}, "run_times": {"this_property": ["r²SCAN DFPT Γ-point phonons, permittivity and Born charges with their ground state (20 atoms, 32 k-points, further k-points of its own for the field's response): 47 s on 16 vCPUs (AMD EPYC)."]}}